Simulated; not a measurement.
{"subject": "Diffusion of one Cu adatom on Mo(110) under 3% of biaxial compression", "series": ["Adatoms on Mo(110) under 3% of biaxial compression, in which the adatom changes", "Cu adatoms on Mo(110), under strain, in which the biaxial strain changes"], "substrate": "The cell has Mo₆₄ and one adatom, in 10.56 × 10.56 Å at 109°, and is 22.2 Å high. It was cut from the bcc crystal (a = 3.143 Å in r²SCAN+rVV10), with close-packed rows along x, and its lowest 32 atoms are held. The clean slab was relaxed in each semilocal method, also from one random shake, which found nothing lower by over 0.02 eV. No other reconstruction was tried, whatever the real face does.", "method": {"r²SCAN+rVV10": "Plane-wave PAW in the DFT code, with a cutoff of 450 eV (the middle of a smooth one), 3 × 3 k-points centred on Γ, Gaussian smearing of 0.15 eV extrapolated to zero, and a dipole correction. Sites and saddles were run without spin, unless a test of each found a lower magnetic state. Each site and saddle is converged to 0.03 eV/Å on DFT's own forces, and each saddle's DFT curvature along its path is negative or nearly zero, unless a doubt says otherwise. Forces had an SCF tolerance of 1e-6 eV an atom, which is looser than the default. Each energy had the default, and the program's search for lower electronic states.", "PBEsol": "Converged in the same way at its own lattice constant (-0.4%), with a cutoff of 420 eV. Its points began at r²SCAN+rVV10's, and it had no search of its own for other sites or paths.", "RPBE": "Converged in the same way at its own lattice constant (+1.0%), with a cutoff of 420 eV. Its points began at r²SCAN+rVV10's, and it had no search of its own for other sites or paths.", "search": "The learned potential PET-MAD-S v1.6.0 and then PET-OMat-S v1.0.0, corrected to this case's 10 r²SCAN+rVV10 points, proposed the structures. From 6 unlike places it found 1 site and traced 2 paths between sites, and 2 exchanges with one surface atom, of which DFT followed the lowest if it came within about 0.6 eV of the hops. Every energy here is DFT's, but which sites a saddle joins, and the stability of each point in other directions, rest on that corrected potential. An exchange that DFT didn't follow can still end far below the adatom's lowest site.", "left_out": "The energies have no zero-point or thermal part, and no spin–orbit coupling. The cell is neutral, and the surface has no defects but those named."}, "known_errors": ["No measurement on a strained, capped, alloyed or partly covered metal was compared. Against 87 measured barriers on flat faces, mostly of metals, r²SCAN+rVV10's median error is 26% (0.08 eV), more often too high than too low, which misses our mark of 20%. Between cases that share an adatom or a substrate and differ by over 0.1 eV, it has the right order in 169 of 186 pairs, with a mean error of 47% of the mean difference. The measurements have errors too, and those of different laboratories sometimes differ severalfold. On the 67 that all three have, the median errors are 25% in r²SCAN+rVV10, 26% in PBEsol and 19% in RPBE.", "Against 26 measured adsorption energies of metal atoms, nearly all on metals, r²SCAN+rVV10's median error is 26% (0.53 eV; always guessing the measured median gives 15%), and it binds too strongly in 21. That misses our mark of 10%.", "A harder search from other starts, begun on another potential, was made for 24 random cases of this sort. It changed none of 31 barriers by over 0.03 eV, and 2 more had a value in only one of the searches. Rearranged structures are only met by chance, and it met one over 0.1 eV below the usual search's lowest in 1 of those cases. In one its lowest site was 1.6 eV (20%) higher.", "In 15 random cases on flat metals, two more layers with a finer k-mesh and more vacuum changed barriers by a mean of 0.01 eV (2% of their mean size) and at most 0.03 eV, and adsorption energies by a mean of 0.04 eV (1% or less of their mean size) and at most 0.14 eV. In 1 case the larger cell gave no barrier. In one more the two cells' lowest sites were unlike structures, 2.8 eV apart.", "In 11 random cases on flat metals, a wider cell changed barriers by a mean of 0.01 eV (3% of their mean size) and at most 0.07 eV, and adsorption energies by a mean of 0.04 eV (1% of their mean size) and at most 0.11 eV. In one more the two cells' lowest sites were unlike structures, 1.1 eV apart."], "meanings": "An adsorption energy is from the clean slab and the free atom, and is negative where the atom binds. A barrier for hopping is the highest saddle on the lowest route that was found from the adatom's lowest site to a copy of it, less that site's energy. A structure counts as rearranged, and not as a site, if an atom of the slab has left its place, or if the adatom lies over 2 Å below where it would touch the slab from above (by covalent radii).", "energies_eV": {"barrier for hopping, in the easiest direction": {"r²SCAN+rVV10": 0.248, "PBEsol": 0.253, "RPBE": 0.198}, "adsorption energy": {"r²SCAN+rVV10": -3.738, "PBEsol": -3.731, "RPBE": -2.941}}, "agreement_between_methods": ["The barrier for hopping spans 0.055 eV among these 3 methods, or 24% of their mean size.", "The adsorption energy spans 0.797 eV among these 3 methods, or 23% of their mean size.", "They agree on the sign of each energy that more than one of them gives."], "rates_per_second": {"about": "At 25, 100, 250 and 400 °C, for crossing one copy of that saddle from the site that its barrier counts from, by transition-state theory with no tunnelling or recrossing. Every method takes r²SCAN+rVV10's prefactors, which treat the adatom alone, on a held slab, as a quantum harmonic oscillator. The prefactors haven't been checked against measurements, and an error of 0.1 eV in a barrier changes a rate 49-fold at 25 °C and 5.6-fold at 400 °C.", "hopping, in the easiest direction": {"prefactor": "1.2e12, 1.2e12, 1.2e12, 1.2e12 (from vibrations of 1.1, 3.2 and 5.4 THz at the site, and 2.9 and 5.7 THz across the saddle)", "r²SCAN+rVV10": "7.6e7, 5.3e8, 4.8e9, 1.6e10", "PBEsol": "6.2e7, 4.5e8, 4.3e9, 1.5e10", "RPBE": "5.3e8, 2.5e9, 1.5e10, 3.9e10", "fastest_over_slowest": "8.5, 5.5, 3.4, 2.6"}}, "routes_in_r²SCAN+rVV10": {"barrier for hopping, in the easiest direction": "Routes of this height span the whole plane. On the corrected potential one of them has 1 move, of 2.6 Å, and advances by (2.6, 0.0) Å."}, "sites_and_saddles_in_r²SCAN+rVV10": {"lowest site": {"place": "a long bridge (the lattice's own site)", "nearest_neighbours_A": "2 Mo at 2.51, 1 Mo at 2.86, 1 Mo at 2.88", "height_over_the_clean_slab's_outermost_atom_A": 1.95, "most_displaced_atom_of_the_slab": "Mo, by 0.05 Å", "adatom's_Bader_charge_e": -0.23, "adatom's_Hirshfeld_moment_muB": 0.0, "change_in_the_work_function_eV": -0.26, "atoms_around_the_adatom_A": "Cu 0.00 0.00 0.00; Mo 0.92 1.27 -1.97; Mo -0.89 -1.29 -1.97; Mo -1.74 1.23 -1.91; Mo 1.76 -1.24 -1.91; Mo 0.01 -0.01 -4.16; Mo 0.01 3.73 -1.95"}, "saddle of the hop": {"energy_over_the_lowest_site_eV": 0.248, "place": "a short bridge", "nearest_neighbours_A": "2 Mo at 2.48", "height_over_the_clean_slab's_outermost_atom_A": 2.05, "most_displaced_atom_of_the_slab": "Mo, by 0.05 Å", "adatom's_Bader_charge_e": -0.19, "adatom's_Hirshfeld_moment_muB": 0.0, "change_in_the_work_function_eV": -0.31, "adatom's_rough_share_of_the_motion_along_the_path": 0.98, "atoms_around_the_adatom_A": "Cu 0.00 0.00 0.00; Mo -0.47 1.28 -2.07; Mo 0.47 -1.29 -2.07; Mo 2.18 1.23 -2.02; Mo -2.18 -1.23 -2.02; Mo 3.09 -1.25 -2.03; Mo -3.09 1.25 -2.03"}}, "clean_surface": {"work_function_eV": {"r²SCAN+rVV10": 4.89, "PBEsol": 4.84, "RPBE": 4.56}, "top_layer's_d_band_centre_from_the_Fermi_level_eV": {"r²SCAN+rVV10": {"Mo": -0.26}}}, "free_atom": {"moment_muB": {"r²SCAN+rVV10": 1.0, "PBEsol": 1.0, "RPBE": 1.0}}, "run_times": ["r²SCAN+rVV10 relaxation of a bulk metal in the DFT code (1 atoms): 9 s on 8 vCPUs (AMD EPYC).", "r²SCAN+rVV10 relaxation of a clean slab (64 atoms): 352 s on 16 vCPUs (AMD EPYC).", "search for sites and paths on the learned potential PET-MAD-S v1.6.0 (65 atoms): 263 s on 8 vCPUs (Intel Xeon).", "r²SCAN+rVV10 single points that steer the search in the DFT code, 2 runs (65 atoms): 57 to 137 s each on 16 vCPUs (AMD EPYC, Intel Xeon).", "search for sites and paths on the learned potential PET-OMat-S v1.0.0, corrected to the DFT points so far, 2 runs (65 atoms): 137 to 164 s each on 8 vCPUs (AMD EPYC).", "r²SCAN+rVV10 points that settle a minimum, and its search for lower states, in the DFT code (65 atoms): 410 s on 16 vCPUs (AMD EPYC).", "r²SCAN+rVV10 points that settle a saddle, and its search for lower states, in the DFT code (65 atoms): 572 s on 16 vCPUs (Intel Xeon).", "r²SCAN+rVV10 single point of a clean slab, with the search for lower states, in the DFT code (64 atoms): 392 s on 16 vCPUs (AMD EPYC).", "r²SCAN+rVV10 states of a free atom in the DFT code (1 atoms): 31 s on 8 vCPUs (AMD EPYC).", "r²SCAN+rVV10 single points for the adatom's vibrations in the DFT code, 2 runs (65 atoms): 214 to 336 s each on 16 vCPUs (AMD EPYC, Intel Xeon).", "PBEsol relaxation of a bulk metal in the DFT code (1 atoms): 7 s on 8 vCPUs (AMD EPYC).", "PBEsol relaxation of a clean slab, 2 runs (64 atoms): 20 to 343 s each on 16 vCPUs (AMD EPYC).", "PBEsol single point of a clean slab, with the search for lower states, in the DFT code (64 atoms): 270 s on 16 vCPUs (AMD EPYC).", "PBEsol states of a free atom in the DFT code (1 atoms): 11 s on 8 vCPUs (AMD EPYC).", "PBEsol points that settle a minimum, and its search for lower states, in the DFT code (65 atoms): 273 s on 16 vCPUs (AMD EPYC).", "PBEsol points that settle a saddle, and its search for lower states, in the DFT code (65 atoms): 378 s on 16 vCPUs (Intel Xeon).", "RPBE relaxation of a bulk metal in the DFT code (1 atoms): 7 s on 8 vCPUs (AMD EPYC).", "RPBE relaxation of a clean slab, 2 runs (64 atoms): 24 to 250 s each on 16 vCPUs (AMD EPYC).", "RPBE single point of a clean slab, with the search for lower states, in the DFT code (64 atoms): 292 s on 16 vCPUs (AMD EPYC).", "RPBE states of a free atom in the DFT code (1 atoms): 11 s on 8 vCPUs (AMD EPYC).", "RPBE points that settle a minimum, and its search for lower states, in the DFT code (65 atoms): 464 s on 16 vCPUs (Intel Xeon).", "RPBE points that settle a saddle, and its search for lower states, in the DFT code (65 atoms): 532 s on 16 vCPUs (AMD EPYC 9755)."]}